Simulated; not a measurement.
{"formula": "Ga2SiF6", "space_group": "Pnnm", "property": "elastic stiffness", "method": {"name": "r²SCAN, from the stresses under strains of about 1% with the atoms relaxed, at 0 K", "program": "dft", "known_error": "In our tests of r²SCAN on semiconductors and insulators without moments, the bulk modulus was typically 6% from the measured one (167 crystals), and the shear modulus 4%, mostly too high (57)."}, "notes": ["The constants are the independent ones, in Voigt's notation, with x along a and y in the plane of a and b.", "The first three moduli are a polycrystal's, as Hill's means of Reuss's and Voigt's bounds, and they give the sound speeds and the Debye temperature. The hydrostatic bulk modulus is a single crystal's, in the limit of zero pressure. The minimum conductivity is Cahill's estimate of what vibrations alone would carry in the same solid fully disordered, at high temperature, and isn't the crystal's.", "An elastically stable crystal can still have unstable vibrations.", "The remaining notes are on the crystal's structure and ground state.", "The gap of a halide in r²SCAN is typically 25 to 35% too narrow, by our tests."], "structure": {"cell": {"a": 7.27, "b": 7.873, "c": 5.353}, "sites": [["Ga", "4g", 0.4263, 0.2182, 0], ["Si", "2a", 0, 0, 0], ["F", "4g", 0.1108, 0.1902, 0], ["F", "8h", 0.1457, 0.9284, 0.2245]], "relaxed_in": "r²SCAN", "starting_structure": "a calculated one from the Alexandria database"}, "values": {"bulk_modulus_GPa": 13.9, "shear_modulus_GPa": 5.8, "young_modulus_GPa": 15.4, "poisson_ratio": 0.32, "elastically_stable": true, "elastic_constants_GPa": {"C11": 21.6, "C12": 5.1, "C13": 9.7, "C22": 21.3, "C23": 13.1, "C33": 34.1, "C44": 2.7, "C55": 5.2, "C66": 7.8}, "density_g_per_cm3": 3.05, "hydrostatic_bulk_modulus_GPa": 13.1, "bulk_modulus_bounds_GPa": [13.1, 14.8], "shear_modulus_bounds_GPa": [5.2, 6.4], "universal_anisotropy_index": 1.2, "bulk_over_shear_modulus": 2.39, "young_moduli_along_x_y_z_GPa": [18.7, 16.2, 23.9], "linear_compressibilities_along_x_y_z_per_TPa": [35.4, 34.9, 5.85], "longitudinal_sound_speed_km_per_s": 2.67, "transverse_sound_speed_km_per_s": 1.38, "mean_sound_speed_km_per_s": 1.55, "debye_temperature_K": 179, "minimum_lattice_thermal_conductivity_W_per_m_K": 0.46}, "ground_state": {"method": "r²SCAN", "program": "dft", "energy_above_hull_meV_per_atom": 104, "magnetic_order": "none"}, "notes_on_the_results": {"notes": ["The remaining notes are on the crystal's structure and ground state.", "The crystal's relaxation began in space group P2_1/c with 18 atoms in the primitive cell, and ended within 0.03 Å of the higher symmetry of space group Pnnm."]}, "run_times": {"this_property": ["r²SCAN relaxation in a fixed cell for the elastic constants, 9 runs (18 atoms, 60 k-points): from 8 s (1 step) to 26 s (7 steps) on 16 vCPUs (AMD EPYC), summing to 2.6 min."]}}